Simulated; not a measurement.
{"formula": "GaSb", "space_group": "F-43m", "property": "the elastic constants, and the bulk, shear and Young's moduli", "method": {"name": "small strains, starting from the crystal as relaxed in revPBE+D3", "program": "our DFT code", "run_in": "revPBE+D3", "as_run": ["Our DFT code strained the relaxed crystal, in revPBE+D3."], "in_general": "The cell is strained slightly along each independent direction, its atoms are relaxed, and the elastic constants are read from the stresses, in the ground state's own method and magnetic order. The moduli are Hill's means for a dense polycrystal at 0 K. They say how a perfect crystal gives at first, and nothing of when it yields or breaks. Our DFT code, VASP or ABINIT gives the forces and stresses, and our own scripts fit the constants to them. Outside our DFT code they also relax the atoms, and they correct VASP's stress for its cutoff."}, "notes": ["Our DFT code strained the relaxed crystal, in revPBE+D3."], "structure": {"cell": {"a": 6.102}, "sites": [["Ga", "4a", 0, 0, 0], ["Sb", "4c", 0.25, 0.25, 0.25]], "relaxed_in": "revPBE+D3", "starting_structure": "a calculated one from the Materials Project"}, "values": {"bulk_modulus_in_GPa": 53, "shear_modulus_in_GPa": 31, "Young's_modulus_in_GPa": 78}, "notes_on_the_results": {"notes": ["Elastic constants in GPa (atoms relaxed under strains of about 1%): C₁₁ = 81.0, C₁₂ = 38.5, C₄₄ = 40.6.", "A polycrystal, by Hill's mean: bulk modulus 52.7 GPa, shear modulus 31.3 GPa, Young's modulus 78.4 GPa, Poisson's ratio 0.25."]}, "run_times": {"this_calculation": ["Our DFT code, revPBE+D3 relaxation in a fixed cell for the elastic constants, 2 runs (2 atoms, 19×19×19 k-mesh, 3 steps): 13 to 17 s each on 16 vCPUs (Intel Xeon)."]}}